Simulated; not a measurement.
{"fragment": "AlHCl2", "formula": "AlHCl2", "face": "NiAl(100)", "about": "Part of a network of reactions for the thermal atomic layer deposition of NiAl on itself. The slab was cut from the crystal at rev-vdW-DF2's lattice (a = 2.881 Å), and is 8.6 Å thick, with its lowest 57% of atoms held and Al outermost. In rev-vdW-DF2 its surface energy is 26% above that of the lowest face that was tried, (110), at chemical potentials midway between those of the film's equilibria with its two neighbouring solids. In rev-vdW-DF2's tests of this slab with Cl, CO and an adatom, a finer k-mesh than the energies' moved an energy of adsorption by up to 0.02 eV (1.4%), a wider cell (where the site was the same) by 0.007 eV (0.4%), and more held layers by 0.03 eV (1.9%), where the percentages are of those energies' mean size.", "method": "Plane-wave PAW DFT. rev-vdW-DF2 made the structures and vibrations, from starts that learned potentials proposed, and r²SCAN+rVV10, optB88-vdW and RPBE are single points on those structures. optB88-vdW is close kin to rev-vdW-DF2, so their agreement shows little, and RPBE has no dispersion, so it binds large fragments too weakly. A star marks what is adsorbed. Each fragment is alone in its cell on a clean face, where a film that grows is crowded and rough. Energies are electronic, with no zero-point energy unless they say so. The slab is Al48Ni36, with its lowest 48 atoms held, in a cell of 1.00 nm² by 25 Å, with a dipole correction. Its k-mesh is 2×2 shifted for structures and 3×3 shifted for energies, which are extrapolated from a Gaussian smearing of 0.2 eV. Each energy had a search for lower electronic states. rev-vdW-DF2's also tested for a magnet, and the other methods have spin only where it found one. Free molecules and solids were relaxed in rev-vdW-DF2 too, in cells and meshes of their own, and each method has one cutoff for them and the slab. Atoms count as bonded within 1.22 times the sum of their covalent radii plus 0.1 Å, and hollows of different stacking aren't told apart. Wavenumbers are with the slab held still, so by the reduced mass the stretch of a bond to one of its atoms is too low, by up to about half where that atom is much the lighter.", "search": "The learned potential PET-MAD relaxed 112 starts, which were made by docking it at random sites. It then tried 64 changes to the lowest. Another learned potential relaxed 144 more starts. DFT relaxed 5 of the proposed structures.", "known_errors": ["Against 9 binding energies of H, O and small molecules on Ru, Rh and Ir, derived from measurements, the mean absolute error was 0.33 eV (29% of the mean size) in rev-vdW-DF2, 0.49 (43%) in r²SCAN+rVV10, 0.33 (29%) in optB88-vdW and 0.29 (25%) in RPBE. In rev-vdW-DF2, all of them were too strong. RPBE's error is mostly that of NH₃ and two alkanes, which it binds too weakly or not at all. In rev-vdW-DF2, 7 differences between them of over 0.2 eV (0.61 on average) were 25% off, and 100% had the right sign. So rev-vdW-DF2 missed our pass mark (0.2 eV and 25%, with differences under 50% off and 85% right in sign). Trends between faces are barely tested. No measured case had a halogen, a precursor or a large ligand, or was on Mo or a compound.", "In all 26 whole reactions that were checked against tabulated enthalpies (of metal halides, carbonyls and RuO₄), all four methods put the way from the gaseous precursor to the film too far uphill, by a mean 1.6 to 1.9 eV a molecule (47% to 57% of the mean size). Their spread doesn't show this error, and how it's shared among the steps is unknown.", "A random 75 early fragments were searched again, about three times as hard and from another seed. In rev-vdW-DF2 that found a state over 0.1 eV lower (3% of a mean formation energy) in 6 of them, by at most 0.8 eV. The larger ones among them had had about 50 to 65 starts on PET-MAD, where later ones have 112."], "first_starts_that_became_something_else_on_PET-MAD": {"AlHCl* + Cl*": 11, "AlCl2* + H*": 2, "AlH* + 2 Cl*": 1}, "adsorption_energy_eV": {"reaction": "AlHCl2(g) → AlHCl2*", "rev-vdW-DF2": -2.59, "r²SCAN+rVV10": -2.77, "optB88-vdW": -2.64, "RPBE": -1.78, "range": "0.99 eV, 40% of their mean size (0.18 eV without RPBE)", "signs": "agree"}, "formation_energy_eV": {"reaction": "Al(solid) + 2 HCl(g) → AlHCl2* + 0.5 H2(g)", "rev-vdW-DF2": -4.25, "r²SCAN+rVV10": -4.45, "optB88-vdW": -4.55, "RPBE": -3.4, "range": "1.15 eV, 28% of their mean size (0.30 eV without RPBE)", "signs": "agree"}, "desorption": {"about": "Whole, by detailed balance with an ideal gas, assuming that every collision sticks with no barrier, on 15 sites a nm². It may react sooner. The adsorbate's atoms vibrate harmonically on a rigid slab, with imaginary modes and those under 50 cm⁻¹ raised to that, which understates the entropy of what is loosely bound.", "°C": [200, 300, 400], "rev-vdW-DF2_zero_point_change_on_adsorbing_eV": 0.01, "free_energy_of_adsorption_at_10_Pa_eV": {"rev-vdW-DF2": [-1.29, -1.03, -0.78], "r²SCAN+rVV10": [-1.47, -1.22, -0.96], "optB88-vdW": [-1.34, -1.09, -0.83], "RPBE": [-0.48, -0.23, 0.03]}, "log10_rate_constant_per_s": {"rev-vdW-DF2": [-9.8, -5.2, -2.0], "r²SCAN+rVV10": [-11.8, -6.8, -3.4], "optB88-vdW": [-10.4, -5.7, -2.4], "RPBE": [-1.3, 1.9, 4.0], "range": [10.5, 8.7, 7.4], "range_without_RPBE": [2.0, 1.6, 1.4]}}, "in_rev-vdW-DF2": {"bonded": "Al to 1 Al; Cl to 1 Al (×2)", "bonds_to_the_slab_Å": {"Al1–Al(s)": [2.53], "Cl2–Al(s)": [2.35], "Cl3–Al(s)": [2.35]}, "own_bonds_Å": {"Al1–Cl2": 2.38, "Al1–Cl3": 2.38, "Al1–H4": 1.59}, "bader_charge_e": -1.33, "bader_charges_e": {"Al1": 1.14, "Cl2": -0.89, "Cl3": -0.89, "H4": -0.69}, "work_function_eV": {"clean": 4.22, "with_it": 4.54}, "largest_move_of_a_slab_atom_Å": 0.11, "wavenumbers_cm-1": "63 75 90 120 183 196 250 278 279 510 532 1874", "poses_and_their_eV_above_it_on_the_structures_mesh": [["Al to 1 Al; Cl to 1 Al (×2)", 0.0], ["Al to 2 Al; Cl to 1 Al; H to 1 Al", 0.05], ["Al to 4 Al and 1 Ni; Cl to 1 Al (×2); H to 1 Al", 0.26]], "structure_Å": "Al1 0.00 0.00 2.49; Cl2 -2.10 1.10 2.39; Cl3 1.51 1.83 2.39; H4 0.10 -0.48 4.00; Al(s) 0.14 -0.69 0.06; Al(s) -2.25 1.01 0.05; Al(s) 1.68 1.79 0.04"}, "run_times": ["a search for a fragment's poses with the learned potential PET-MAD (88 atoms): 315 s on 16 vCPUs (Intel Xeon).", "relaxations with a learned potential, and not DFT (88 atoms): 23 s on one shared H100.", "rev-vdW-DF2 relaxation of a slab, 6 runs (84 to 88 atoms): 53 to 185 s each on 16 vCPUs (AMD EPYC, Intel Xeon).", "rev-vdW-DF2 single point on a slab, with a search for lower electronic states, 4 runs (84 to 88 atoms): 25 to 516 s each on 16 vCPUs (AMD EPYC, Intel Xeon).", "r²SCAN+rVV10 single point on a slab, with a search for lower electronic states, 2 runs (84 to 88 atoms): 131 to 214 s each on 16 vCPUs (AMD EPYC, Intel Xeon).", "optB88-vdW single point on a slab, with a search for lower electronic states, 2 runs (84 to 88 atoms): 37 to 107 s each on 16 vCPUs (AMD EPYC, Intel Xeon).", "RPBE single point on a slab, with a search for lower electronic states, 2 runs (84 to 88 atoms): 54 to 58 s each on 16 vCPUs (Intel Xeon).", "rev-vdW-DF2 force constants of an adsorbate by finite differences in the DFT code (88 atoms): 206 s on 16 vCPUs (AMD EPYC)."]}